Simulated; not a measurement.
{"formula": "AlSiP3", "space_group": "Pnma", "property": "Seebeck coefficient against doping and temperature", "of": {"carriers": "holes"}, "method": {"name": "Boltzmann equation at a constant relaxation time, on HSE06's bands with spin–orbit coupling, as our own script fitted them to its levels and r²SCAN's", "program": "The DFT code and BoltzTraP2 26.3.1", "known_error": "In our tests on 16 doped crystals with gaps under 1 eV in r²SCAN, it missed 66 measured coefficients by 20 μV/K in the median, and nine in ten by under 70. Our checks add no k-points between the lines that a note describes, so a value can occasionally be off by several times what they show, above all where many bands cross near an edge, as in a supercell."}, "notes": ["Each mass is that of one parabolic band with as many holes and the same conductivity or Seebeck coefficient. Those are of the holes alone, and count the undoped crystal's own among them.", "While one sign of carrier conducts, the coefficient depends on how the relaxation time changes with energy, and not on its length. The second set of values has scattering in proportion to the density of states, which in doped crystals missed measurements by more, nearly always falling short, and sometimes had the wrong sign.", "The highest power factor is sought among the dopings of 10¹⁷ to 10²¹ per cm³ that give the coefficient the carriers' own sign, and leave the Fermi level within 0.5 eV of the gap.", "Doping only moves the Fermi level in the static crystal's bands, which is crude at 10²¹ per cm³. Phonon drag and polarons are left out, and whether the crystal can be so doped or so heated isn't calculated."], "caution": "Some of these results are doubtful; see the notes after them.", "values": {"net_doping_per_cm3": [1e+18, 1e+19, 1e+20, 1e+21], "seebeck_coefficient_microvolt_per_K": {"300 K": [501, 306, 132, 17], "600 K": [584, 386, 194, 37], "900 K": [482, 424, 230, 56]}, "seebeck_coefficient_with_scattering_by_density_of_states_microvolt_per_K": {"300 K": [443, 252, 109, 8], "600 K": [551, 355, 174, 15], "900 K": [308, 398, 209, 25]}, "seebeck_coefficient_by_axis_microvolt_per_K": {"a": {"300 K": [497, 302, 128, 13], "600 K": [578, 381, 188, 27], "900 K": [466, 417, 222, 42]}, "b": {"300 K": [439, 243, 77, 26], "600 K": [534, 341, 164, 62], "900 K": [-205, 388, 226, 106]}, "c": {"300 K": [510, 315, 138, 20], "600 K": [591, 393, 199, 42], "900 K": [555, 432, 235, 64]}}, "conductivity_over_relaxation_time_1e18_per_ohm_m_s": {"300 K": [0.063, 0.62, 6.0, 51], "600 K": [0.06, 0.6, 5.9, 50], "900 K": [0.07, 0.58, 5.7, 48]}, "conductivity_over_relaxation_time_by_axis_1e18_per_ohm_m_s": {"a": {"300 K": [0.09, 0.89, 8.3, 61], "600 K": [0.082, 0.82, 8.0, 59], "900 K": [0.094, 0.77, 7.5, 56]}, "b": {"300 K": [0.007, 0.065, 0.38, 3.1], "600 K": [0.0042, 0.04, 0.33, 3.1], "900 K": [0.009, 0.035, 0.31, 3.3]}, "c": {"300 K": [0.092, 0.92, 9.3, 88], "600 K": [0.093, 0.93, 9.4, 87], "900 K": [0.11, 0.93, 9.3, 84]}}, "undoped_seebeck_coefficient_microvolt_per_K": {"600 K": -129, "900 K": -82}, "undoped_seebeck_coefficient_with_scattering_by_density_of_states_microvolt_per_K": {"600 K": -501, "900 K": -317}, "undoped_seebeck_coefficient_by_axis_microvolt_per_K": {"a": {"600 K": -149, "900 K": -112}, "b": {"600 K": -788, "900 K": -588}, "c": {"600 K": 186, "900 K": 174}}, "undoped_conductivity_over_relaxation_time_1e18_per_ohm_m_s": {"600 K": 0.0014, "900 K": 0.042}, "undoped_conductivity_over_relaxation_time_by_axis_1e18_per_ohm_m_s": {"a": {"600 K": 0.002, "900 K": 0.059}, "b": {"600 K": 0.00069, "900 K": 0.02}, "c": {"600 K": 0.0016, "900 K": 0.047}}, "undoped_carriers_of_each_sign_per_cm3": {"600 K": 9700000000000000.0, "900 K": 3e+17}, "fermi_level_below_the_valence_band_top_eV": {"300 K": [-0.08, -0.02, 0.07, 0.39], "600 K": [-0.22, -0.1, 0.04, 0.38], "900 K": [-0.38, -0.2, 0.0, 0.37]}, "conductivity_mass_in_electron_masses": {"300 K": [0.45, 0.45, 0.47, 0.56], "600 K": [0.47, 0.47, 0.48, 0.57], "900 K": [0.49, 0.49, 0.49, 0.59]}, "seebeck_mass_in_electron_masses": {"300 K": [1.1, 1.1, 1.1, 0.58], "600 K": [1.0, 1.0, 0.98, 0.61], "900 K": [0.92, 0.92, 0.89, 0.63]}, "highest_power_factor_over_relaxation_time_1e10_W_per_m_K2_s": {"300 K": 11, "600 K": 23, "900 K": 33}, "doping_at_that_power_factor_per_cm3": {"300 K": 9e+19, "600 K": 1e+20, "900 K": 2e+20}, "seebeck_coefficient_at_that_power_factor_microvolt_per_K": {"300 K": 143, "600 K": 163, "900 K": 169}, "gap_of_these_bands_eV": 0.87}, "structure": {"cell": {"a": 5.886, "b": 9.886, "c": 6.114}, "sites": [["Al", "4a", 0, 0, 0], ["Si", "4c", 0.0001, 0.25, 0.4378], ["P", "4c", 0.1136, 0.25, 0.0878], ["P", "8d", 0.1101, 0.0588, 0.6068]], "relaxed_in": "r²SCAN", "starting_structure": "a measured one from the Crystallography Open Database"}, "ground_state": {"method": "r²SCAN", "program": "dft", "energy_above_hull_meV_per_atom": 12, "magnetic_order": "none"}, "notes_on_the_results": {"notes": ["The bands are r²SCAN's, corrected by a fit to HSE06's own levels at 38 k-points. Near the edges the fit misses a point that is left out of it by about 1 meV, on average.", "The bands have a gap of 0.87 eV, against a gap of 0.52 eV in r²SCAN with spin–orbit coupling. HSE06 was made self-consistent on a thin k-mesh, which can widen a narrow gap by about 0.05 eV.", "Within 0.3 eV of their top, the valence bands have maxima at the zone-boundary point k = (0, 0.5, 0) (one valley, shared by 2 bands). Here k is in the reciprocal axes of the conventional cell. Valleys with a barrier of under 15 meV between them count as one. Where two bands cross, the interpolation can make the crossing look like a valley.", "The sums count the calculated bands' states within 1.2 eV of the band edges, with BoltzTraP2's limit on the Fermi function's argument (fd._FD_XMAX) set to 60. For the second set, our script finds the mean squared velocity at each energy in bins of 0.005 meV, on up to eight randomly shifted k-meshes.", "BoltzTraP2 interpolated the bands from 465 k-points that symmetry leaves distinct, and misses further points near the edges by about 1 meV. The crystal's lattice planes lie up to 9.9 Å apart, so each k-point near a band edge was put on a line of 12 across the zone, at right angles to those planes. As a check, the sums were repeated with lines of half as many, and with a Fourier series that is smoother from one line to the next, each time with other random shifts. That changes the given tables of Seebeck coefficients and conductivities by 3% or less, with a coefficient's size taken as at least 86 μV/K and at most 500.", "The undoped crystal's own electrons and holes change the coefficient by 10 μV/K or more up to 10¹⁸ per cm³ at 900 K, and the second set's often at heavier doping and lower temperature too. Those values hang on the gap, and on giving electrons and holes the same relaxation time.", "The undoped values hang on the gap, and the coefficient above all on the assumption that electrons and holes have the same relaxation time. At 600 K they hold only for a perfect crystal, since a real one's defects can outnumber so few carriers. At 300 K so few carriers cross the gap that they aren't given.", "The values without an axis are for grains of all orientations side by side. It can conduct under 5% as well along b as it does at best, so the coefficient there is of little use, and a few carriers of the other sign can set it.", "The remaining notes are on the crystal's structure and ground state.", "At its size, the gap in r²SCAN is typically 20 to 40% too narrow, by our tests, and can be under half the real one."]}, "run_times": {"this_property": ["r²SCAN+SOC single point with band energies, 7 runs (20 atoms, 75 k-points): from 15 s (bands at 8 k-points) to 2.6 min (bands at 126 k-points) on 16 vCPUs, summing to 7.8 min.", "Gaussian-process model of a hybrid's correction to the bands, 3 runs: 1 s each on 4 vCPUs (Intel Xeon), summing to 3 s.", "HSE06+SOC single point with band energies, 2 runs (20 atoms, 18 k-points, light settings): 2.3 min (bands at 12 k-points) and 3.5 min (bands at 18 k-points) on 16 vCPUs (AMD EPYC).", "BoltzTraP2, band interpolation and Boltzmann transport, 3 runs (20 atoms, 8 bands): from 10 s to 19 s (both of those: 465 irreducible k-points) on 4 vCPUs (AMD EPYC), summing to 45 s.", "BoltzTraP2, band interpolation and search for valleys (20 atoms, 8 bands, 220 irreducible k-points): 6 s on 4 vCPUs (AMD EPYC).", "Together these used 3.7 vCPU-hours."]}}